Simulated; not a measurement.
{"formula": "Sr5CaTe6", "space_group": "C2/m", "property": "electronic permittivity and Born charges", "method": {"name": "HSE06 perturbation theory, with the ions held, on the structure from r²SCAN+rVV10", "program": "dft", "known_error": "In our tests of HSE06 on 19 crystals without moments, the electronic permittivity was typically 2% from the measured one, and at worst 35% too low."}, "notes": ["The indices and the reflectance, at normal incidence, hold well below the gap and above the vibrations, and the polarisability is by Clausius and Mossotti's relation. A single permittivity is a mean over directions, and the single index and the reflectance follow from the mean electronic permittivity. The principal indices are listed lowest first, and the birefringence is their spread.", "Tensors have x along a and y in the plane of a and b, and a Born tensor is that of the atom at its site's listed position, with a row for each direction of the field. An element's sites are numbered in the structure's order.", "The structure's stability wasn't tested in HSE06.", "The values leave out spin–orbit coupling.", "The remaining notes are on the crystal's structure and ground state.", "The gap in r²SCAN+rVV10 is typically 20 to 30% too narrow, by our tests.", "With spin–orbit coupling a gap in r²SCAN+rVV10 is usually too narrow, so it needn't be nearer the real one than the gap without."], "structure": {"cell": {"a": 8.102, "b": 14.033, "c": 8.101, "beta": 109.48}, "sites": [["Sr", "2a", 0, 0, 0], ["Sr", "4g", 0, 0.3318, 0], ["Sr", "4h", 0, 0.1662, 0.5], ["Ca", "2d", 0, 0.5, 0.5], ["Te", "4i", 0.2561, 0, 0.7462], ["Te", "8j", 0.2449, 0.3368, 0.7455]], "relaxed_in": "r²SCAN+rVV10", "starting_structure": "a calculated one from the Alexandria database"}, "values": {"electronic_permittivity": 5.4, "refractive_index": 2.32, "principal_refractive_indices": [2.324, 2.324, 2.325], "birefringence": 0.001, "reflectance_below_the_gap": 0.159, "electronic_polarisability_Å3_per_formula_unit": 61.6, "electronic_permittivity_tensor": [[5.4, 0, 0], [0, 5.41, 0], [0, 0, 5.4]], "born_charges_e": [{"site": "Sr1", "mean": 2.37, "tensor": [[2.4, 0, 0.03], [0, 2.29, 0], [0.02, 0, 2.41]]}, {"site": "Sr2", "mean": 2.37, "tensor": [[2.32, 0, -0.01], [0, 2.38, 0], [-0.01, 0, 2.41]]}, {"site": "Sr3", "mean": 2.35, "tensor": [[2.38, 0, 0], [0, 2.38, 0], [0, 0, 2.29]]}, {"site": "Ca", "mean": 2.37, "tensor": [[2.37, 0, 0], [0, 2.36, 0], [0, 0, 2.38]]}, {"site": "Te1", "mean": -2.36, "tensor": [[-2.38, 0, 0.03], [0, -2.35, 0], [0.03, 0, -2.36]]}, {"site": "Te2", "mean": -2.36, "tensor": [[-2.35, 0.01, -0.02], [0.01, -2.37, 0.03], [-0.02, 0.03, -2.37]]}]}, "ground_state": {"method": "r²SCAN+rVV10", "program": "dft", "energy_above_hull_meV_per_atom": 6, "magnetic_order": "none"}, "run_times": {"this_property": ["HSE06 single point (12 atoms, 18 k-points): 21 s on 16 vCPUs (AMD EPYC).", "HSE06 DFPT permittivity and Born charges with their ground state (12 atoms, 18 k-points, further k-points of its own for the field's response): 2.9 min on 32 vCPUs (AMD EPYC).", "Together these used 98 vCPU-minutes."]}}